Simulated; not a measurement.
{"formula": "YMo2SbO9", "space_group": "C2/c", "property": "point defect", "of": {"defect": "Tb on Y's site", "site": ["Y", "4e", 0, 0.1258, 0.25]}, "method": {"name": "HSE06 supercell at one k-point, with the atoms held where r²SCAN left them after a search in PBEsol, and corrected for its size, with the 4f electrons of Tb held in the core, as many as Tb³⁺ has", "program": "VASP 6.6.1, with our DFT code for the band gap and the permittivities, and pydefect 0.10.1 for the correction", "known_error": "This sort of defect wasn't checked systematically, but donors' levels deeper than 0.1 eV were 0.3 eV from measured ones on average, and anion vacancies' 0.5 eV; any level at which the 4f shell of Tb gains or loses an electron is missing, and so is any charge that needs one."}, "notes": ["An electron that might trap itself beside it wasn't sought.", "The remaining notes are on the crystal's structure and ground state.", "In a wide-gap oxide of Ti, V, Nb, Ta, Mo or W, the gap in r²SCAN is typically 0 to 15% below the measured edge of absorption, by our tests."], "caution": "Some of these results are doubtful; see the notes after them.", "values": {"stable_charges": null, "transition_levels": null}, "structure": {"cell": {"a": 12.914, "b": 14.119, "c": 10.712, "beta": 123.86}, "sites": [["Y", "4e", 0, 0.1258, 0.25], ["Y", "4e", 0, 0.6714, 0.25], ["Mo", "8f", 0.1533, 0.1067, 0.0267], ["Mo", "8f", 0.2464, 0.1879, 0.6957], ["Sb", "8f", 0.135, 0.4822, 0.5343], ["O", "8f", 0.0182, 0.4416, 0.6011], ["O", "8f", 0.0806, 0.0147, 0.899], ["O", "8f", 0.0831, 0.2141, 0.9341], ["O", "8f", 0.1176, 0.263, 0.2729], ["O", "8f", 0.1343, 0.0883, 0.176], ["O", "8f", 0.1402, 0.1648, 0.5046], ["O", "8f", 0.1791, 0.269, 0.7549], ["O", "8f", 0.1876, 0.4085, 0.9231], ["O", "8f", 0.2133, 0.4232, 0.2013]], "relaxed_in": "r²SCAN", "starting_structure": "a calculated one from the Materials Project"}, "ground_state": {"method": "r²SCAN", "program": "our DFT code", "energy_above_hull_meV_per_atom": 0, "magnetic_order": "none"}, "notes_on_the_results": {"notes": ["Charges from +2 to −2 were calculated, in a supercell of 52 atoms whose images lie 9.6 Å apart. There, at one mean-value k-point, away from Γ, VASP relaxed 17 defect structures with PBEsol, and then, with r²SCAN, the best at each charge that the defect held. A relaxation stops, often at its first step in the second functional, once it is predicted to gain under 4 meV more in the first or 8 meV in the second, and that gain is counted. One that runs out of steps may have up to 50 meV left. The size correction (after Kumagai and Oba) uses a static permittivity of 9.2 to 13.6 by axis. Of two sites it is on the one that is lowest at a charge of 0, by 0.02 eV in PBEsol. Its other charges were started only there, and on another site its levels may differ.", "VASP then ran HSE06 on two of the defect's structures and on the perfect cell, with the atoms held. Those are the states that were stable in r²SCAN or might become so, and the hybrid hasn't tested any other charge. The valence-band top is the perfect cell's highest level, moved by r²SCAN's step from its k-point to the true top, and the gap of 4.2 eV is HSE06's by our DFT code. These values leave out spin–orbit coupling, which hardly changes the ground state's gap.", "Its levels in HSE06 aren't settled, since the study in r²SCAN, with self-interaction taken out, traps a hole on it, and the hybrid binds it less than that study does, and by under 0.6 eV if at all, on a structure from that study.", "Counting from the valence-band top, the study from r²SCAN's energies, in the same gap, has (+1/0) at 0.77 eV. That study's energy at a charge of +1 isn't plain r²SCAN's, whose self-interaction tends to spread a carrier. The trapped hole's energy is taken from its orbital, as calculated in the same structure without that carrier. Not all of that study's levels are settled.", "These further numbers aren't settled. By HSE06's own states, at +1 and 0, (+1/0) lies 0.46 eV above the valence-band top."]}, "run_times": {"this_property": ["Our DFT code, r²SCAN single point (52 atoms, 18 k-points): 14 s on 16 vCPUs (AMD EPYC).", "Our DFT code, HSE06 single point with band energies (52 atoms, 8 k-points, bands at 2 k-points): 4.5 min on 32 vCPUs (AMD EPYC).", "Our DFT code, r²SCAN single point with band energies (52 atoms, 3×3×3 k-mesh, bands at 4 k-points): 19 s on 16 vCPUs (AMD EPYC).", "Our DFT code, r²SCAN DFPT Γ-point phonons, permittivity and Born charges with their ground state (52 atoms, 18 k-points, further k-points of its own for the field's response): 5.3 min on 16 vCPUs (AMD EPYC).", "pydefect, finite-size charge corrections, 19 runs: 2 to 3 s each on 4 vCPUs (Intel Xeon), summing to 39 s.", "Its runs, timed or not, include those on the perfect crystal, and the semilocal search for the defect's structures."]}}